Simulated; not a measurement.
{"formula": "CrV3(PO4)6", "space_group": "R3", "property": "surface energy and band edges", "of": {"face": "(1 0 -1 4)", "terminations": ["half a plane of O, with O at 0.25 Å, O at 0.58 Å, O at 0.67 Å, half a plane of P at 0.93 Å, O at 1.70 Å, half a plane of O at 2.01 Å and 2 P at 2.14 Å beneath it as cut", "half a plane of O, with O at 0.37 Å, O at 0.70 Å, O at 0.79 Å, half a plane of P at 1.02 Å, O at 1.78 Å, half a plane of O at 1.98 Å and P2O at 2.23 Å beneath it as cut"]}, "method": {"name": "r²SCAN+U (U = 1 eV on Cr and 1 eV on V) on a slab", "program": "dft", "known_error": "We haven't tested such a face's values against measurement."}, "notes": ["The slab was started in the crystal's magnetic order, and no other was tried at the face.", "The moments are sizes, for each element's outermost atoms, however deep those lie. Each is within a sphere whose radius is about 0.4 of its atom's shortest bond, so a change in that bond at the face changes the value by that alone.", "The cut isn't flat, but goes round some atoms.", "The cut breaks 5.0 V–O (1.84 to 1.90 Å) and 3.0 Cr–O (1.95 to 1.96 Å) bonds per nm², for the two new faces together.", "The slab's two sides differ, so its energy and stress are their means, and any pair of numbers is in the order of the terminations.", "With a U, the d or f electrons at a face may have several states, and no other was sought.", "The slab is bare and stoichiometric. A learned potential (PET-OMat) chose its cut and starting positions, from which r²SCAN+U relaxed it, with its middle held. A reconstruction may have been missed.", "The remaining notes are on the crystal's structure and ground state.", "In our tests on oxides, the gap in r²SCAN with a U missed measured ones by 0.5 eV on average, and was about as often too wide as too narrow.", "r²SCAN+U can choose the wrong magnetic order, or give one to a crystal that really has none."], "caution": "Some of these results are doubtful; see the notes after them.", "structure": {"cell": {"a": 8.3, "c": 21.454}, "sites": [["Cr", "3a", 0, 0, 0.0016], ["V", "3a", 0, 0, 0.2211], ["V", "3a", 0, 0, 0.4983], ["V", "3a", 0, 0, 0.7168], ["P", "9b", 0.0038, 0.2824, 0.108], ["P", "9b", -0.0023, 0.7198, 0.6093], ["O", "9b", -0.0112, 0.8136, 0.549], ["O", "9b", 0.064, 0.2099, 0.7634], ["O", "9b", 0.0023, 0.8226, 0.2695], ["O", "9b", 0.0708, 0.218, 0.0538], ["O", "9b", 0.1444, 0.4915, 0.1174], ["O", "9b", 0.1864, 0.7409, 0.6164], ["O", "9b", 0.1557, 0.4753, 0.8352], ["O", "9b", 0.192, 0.7315, 0.3313]], "relaxed_in": "r²SCAN+U (U = 1 eV on Cr and 1 eV on V)", "starting_structure": "a calculated one from the Materials Project", "slab": {"atoms": 170, "thickness_A": 21.5, "surface_cell": {"a": 8.3, "b": 11.96, "gamma": 90.0}}}, "values": {"mean_surface_energy_J_per_m2": 1.04, "ionisation_energy_eV": null, "electron_affinity_eV": null, "mean_tensile_surface_stress_averaged_over_directions_N_per_m": 0.9, "outer_atoms_move_out_from_slab_middle_A": [{"O": -0.88}, {"O": -0.9}], "moment_within_spheres_of_topmost_atoms_μB": [{"Cr": 2.29}, {"Cr": 2.31}], "their_moment_within_spheres_in_the_crystal_μB": [{"Cr": 2.39}, {"Cr": 2.39}]}, "ground_state": {"method": "r²SCAN+U", "program": "dft", "energy_above_hull_meV_per_atom": 36, "magnetic_order": "ferromagnetic", "kind_of_order_is_decided_in_this_method": false}, "notes_on_the_results": {"notes": ["Once relaxed, the slab seems to have an electric field inside, which tilts its levels from one face to the other. So its levels are unreliable, and aren't given as values.", "Relaxing moves O atoms by up to 1.7 Å, so the values are of a face that has rearranged, and may no longer end as it was cut.", "Another cut of this face, which the learned potential puts about as low or lower, wasn't calculated to the end or failed a check.", "The remaining notes are on the crystal's structure and ground state.", "The magnetic order is undecided, since the lowest states are too close to rank with confidence. The spins lie 8.3 Å or more apart and hardly couple, so they would be paramagnetic at all but the lowest temperatures."]}, "run_times": {"this_property": ["The learned potential PET-OMat, first guess at the structure, which DFT may not use (34 atoms): 12 s on 4 vCPUs (Intel Xeon).", "The learned potential PET-OMat, screening and relaxations of candidate slabs, 5 runs: from 9 s (at most 96 atoms) to 25 min (at most 200 atoms, 11 faces) on 16 vCPUs, summing to 41 min.", "r²SCAN+U single point, 25 runs (spin-polarised): from 41 s (68 atoms, 4 k-points, cell with vacuum) to 28 min (170 atoms, 12 k-points, cell with vacuum) on 16 vCPUs, summing to 3.4 h.", "r²SCAN+U single point, 3 runs (170 atoms, 35 k-points, spin-polarised, cell with vacuum): 16 to 45 min each on 32 vCPUs, summing to 81 min.", "r²SCAN+U relaxation in a fixed cell, 9 runs (spin-polarised, cell with vacuum): from 3.1 min (68 atoms, 9 k-points, 7 steps) to 30 min (102 atoms, 25 k-points, 8 steps) on 16 vCPUs, summing to 1.8 h.", "r²SCAN+U relaxation in a fixed cell (170 atoms, 20 k-points, spin-polarised, cell with vacuum, 10 steps): 32 min on 32 vCPUs (Intel Xeon).", "r²SCAN+U single point with band energies, 4 runs (spin-polarised): from 23 s (34 atoms, 4×4×4 k-mesh, bands at 1 k-point) to 28 min (170 atoms, 12 k-points, bands at 17 k-points, cell with vacuum) on 16 vCPUs, summing to 45 min.", "r²SCAN+U single point with band energies (34 atoms, 16 k-points, bands at 1 k-point, spin-polarised): 27 s on 4 vCPUs (Intel Xeon).", "r²SCAN+U single point with band energies (170 atoms, 35 k-points, bands at 17 k-points, spin-polarised, cell with vacuum): 25 min on 32 vCPUs (Intel Xeon).", "HSE06 single point with band energies (34 atoms, 16 k-points, bands at 5 k-points, spin-polarised): 1.8 min on 16 vCPUs (AMD EPYC).", "HSE06 single point, 4 runs (spin-polarised, cell with vacuum): from 4.3 min (68 atoms, 4 k-points) to 33 min (102 atoms, 6 k-points) on 16 vCPUs, summing to 68 min.", "Together these used 198 vCPU-hours.", "These runs were for 5 cuts of its faces together."]}}